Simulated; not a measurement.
{"formula": "Ta8N", "space_group": "P4_2/mnm", "property": "optical response and colour of a metal", "method": {"name": "r²SCAN", "program": "dft", "known_error": "In our tests on 21 metals, its reflectance near 633 nm missed the measured one by 4 percentage points in the median, but by 19 to 28 in copper, TiN and AuAl₂, and in an earlier test by 38 in VN."}, "notes": ["The spectrum is that of independent particles, without local fields or spin–orbit coupling. The free electrons' damping isn't calculated, but taken as 0.1 eV. The transitions between bands are smeared by 0.1 eV, and their lifetimes, which would smooth peaks and dips, are left out.", "A reflectance is a flat surface's at normal incidence, and the colour is that of its mirror reflection in daylight. They and ε are means over polarisations. The film is free-standing and has that mean ε, and the sunlight is AM1.5G. The sphere is far smaller than the wavelength, and a value for a range is a mean over photon energy.", "The lowest plasmon is taken as the first energy at which ε₁ rises through zero with an ε₂ under 2, or under 5 if that zero is sharp. The strongest peak of energy loss can lie far higher. Over 8 eV ε₁ often grazes zero, so the plasmon can be many eV wide, and another zero could have counted. Its energy hasn't been tested against measurement."], "values": {"unscreened_plasma_energy_of_free_electrons_eV": 4.66, "least_unscreened_plasma_energy_over_polarisations_eV": 3.84, "polarisation_of_plasmon_and_onset": "along c", "lowest_plasmon_eV": 21.98, "interband_onset_eV": null, "reflectance_percent": {"450 nm": 48, "550 nm": 52, "633 nm": 55, "650 nm": 55}, "permittivity_at_633_nm": {"ε1": -0.3, "ε2": 21}, "interband_ε2": {"0.5 eV": 78, "0.75 eV": 39, "1 eV": 28, "1.25 eV": 23, "1.5 eV": 24, "2 eV": 20, "3 eV": 14, "5 eV": 14}, "plasmonic_quality_−ε1/ε2_at_633_nm": 0.01, "colour_CIELAB": {"L*": 77, "a*": 0, "b*": 4, "C*": 4}, "sunlight_absorbed_by_an_opaque_piece_percent": 41, "daylight_through_a_10_nm_film_percent": 23, "width_of_hyperbolic_range_eV": 0.0, "absorption_of_a_small_sphere_in_water_um2_per_um3": {"400 to 700 nm": 14, "700 to 1350 nm": 5.5}, "mean_interband_ε2_from_800_to_2500_nm": 34}, "structure": {"cell": {"a": 9.615, "c": 3.237}, "sites": [["Ta", "4f", 0.1517, 0.1517, 0], ["Ta", "4f", 0.3857, 0.3857, 0], ["Ta", "8i", 0.1136, 0.6301, 0], ["N", "2a", 0, 0, 0]], "relaxed_in": "r²SCAN", "starting_structure": "a guess, made by putting other elements into another crystal's structure, and relaxing or resizing it with learned potentials"}, "ground_state": {"method": "r²SCAN", "program": "dft", "energy_above_hull_meV_per_atom": 7, "magnetic_order": "none"}, "notes_on_the_results": {"notes": ["The free electrons' plasma energy is 4.66 eV (3.8 across c and 6.0 along c). The plasmon is given for light polarised along c, where the crystal conducts best. That polarisation's ε₁ first rises through zero at 2.28 eV, but with an ε₂ of 17 that is too damped to count as a plasmon. The lowest zero that is sharp, or has little loss, is the plasmon at 21.98 eV.", "Up to 8 eV, the mean ε₂ of the transitions between bands has a local peak of 15 at 5.7 eV. For light polarised along c, the ε₂ of the transitions between bands is already over 1 at 0.3 eV, the lowest energy that is looked at, so no onset is given. A clear window, in which it stays under 1 just above the plasmon, is looked for only where the plasmon lies under 5 eV.", "At 633 nm, by axis, ε is 0.13 + 21i across c and −1.2 + 20i along c.", "The absorption of a small sphere of it in water has no strong, clear peak between 0.5 and 5 eV, but rises to 35 μm² per μm³ by 5 eV. The sphere's plasmon needs ε₁ near −3.5 and a small ε₂.", "From 1.69 eV to 2.27 eV, ε₁ is negative for one polarisation and positive for another, and that is the widest of several such stretches. But to count as hyperbolic it has to be larger in size than ε₂ in both, and no such range is 0.05 eV wide. Within that stretch it comes nearest at 2.10 eV, where ε is 1.1 + 20i across c and −1.1 + 19i along c."]}, "run_times": {"this_property": ["r²SCAN single point with independent-particle optics (18 atoms, 224 k-points, 169 empty bands): 42 min on 4 vCPUs (AMD EPYC)."]}}